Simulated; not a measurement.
{"formula": "C14H14FNO2", "space_group": "P-1", "property": "relaxed structure and formation energy", "method": {"name": "r²SCAN+rVV10", "program": "dft", "known_error": "On molecular and organic crystals with hydrogen in our tests, none with a Hubbard U, it put 14 formation energies 0.1 eV per atom below their measured enthalpies, and made volumes 5% too small, on average. Its competing phases and elements may have used any of our builds. Put on one zero, their energies agreed within 0.13 meV per atom in nine of ten, but about one magnetic run in fifty ended in another state."}, "notes": ["The hull is built from a list of measured and predicted phases of these elements, in the same method. Most of those were relaxed by a learned potential and then loosely by DFT, which in a few left the potential's cell as it was.", "The formation energy leaves out zero-point energy, which matters with so much hydrogen.", "The cohesive energy is relative to free atoms, and not to free molecules.", "An organic compound can lie far above the hull and still keep, since its bonds change only over high barriers.", "The groups are judged by their atoms' distances, and leave out bonds to metals.", "A label such as C1 counts that element's sites, in the structure's order.", "The formation energy is relative to graphite, H₂ molecules, O₂ molecules, N₂ molecules and F₂ molecules.", "Our list of phases has no other structure of this formula, so none was compared.", "In a crystal of molecules, the gap in r²SCAN+rVV10 was typically 35 to 45% narrower than by G₀W₀ in our tests."], "structure": {"cell": {"a": 7.958, "b": 8.083, "c": 8.802, "alpha": 98.69, "beta": 91.23, "gamma": 97.81}, "sites": [["C", "2i", -0.0113, 0.2452, 0.427], ["C", "2i", 0.0318, 0.9988, 0.2457], ["C", "2i", 0.0862, 0.701, 0.1712], ["C", "2i", 0.083, 0.1181, 0.3752], ["C", "2i", 0.1214, 0.9955, 0.8307], ["C", "2i", 0.1634, 0.7496, 0.6517], ["C", "2i", 0.2196, 0.8705, 0.7788], ["C", "2i", 0.2296, 0.6194, 0.0952], ["C", "2i", 0.2494, 0.4465, 0.137], ["C", "2i", 0.3044, 0.9188, 0.1524], ["C", "2i", 0.3483, 0.4575, 0.2892], ["C", "2i", 0.3837, 0.7587, 0.1286], ["C", "2i", 0.4839, 0.4256, 0.7067], ["C", "2i", 0.4841, 0.753, 0.2796], ["H", "2i", 0.0343, 0.3351, 0.5284], ["H", "2i", 0.1234, 0.3735, 0.1392], ["H", "2i", 0.1628, 0.0896, 0.9304], ["H", "2i", 0.1933, 0.6024, 0.972], ["H", "2i", 0.2391, 0.6506, 0.6136], ["H", "2i", 0.2721, 0.5063, 0.3838], ["H", "2i", 0.3156, 0.3786, 0.045], ["H", "2i", 0.3417, 0.87, 0.8353], ["H", "2i", 0.3691, 0.3308, 0.306], ["H", "2i", 0.3978, 0.1602, 0.7147], ["H", "2i", 0.4108, 0.4219, 0.5994], ["H", "2i", 0.4054, 0.4726, 0.8002], ["H", "2i", 0.4113, 0.799, 0.3781], ["H", "2i", 0.4696, 0.7607, 0.0337], ["O", "2i", 0.051, 0.3662, 0.7968], ["O", "2i", 0.3681, 0.0621, 0.1452], ["N", "2i", 0.1368, 0.8761, 0.1934], ["F", "2i", 0.2279, 0.1078, 0.452]], "relaxed_in": "r²SCAN+rVV10", "before_relaxation": {"source": "a measured one from the Crystallography Open Database", "space_group": "P-1", "cell": {"a": 8.032, "b": 8.17, "c": 9.209, "alpha": 98.59, "beta": 93.32, "gamma": 97.26}, "sites": [["C", "2i", 0.0055, 0.2335, 0.4278], ["C", "2i", 0.0423, 0.9994, 0.2447], ["C", "2i", 0.0932, 0.7027, 0.1722], ["C", "2i", 0.0967, 0.1101, 0.3724], ["C", "2i", 0.1106, 0.9879, 0.8269], ["C", "2i", 0.1467, 0.755, 0.6456], ["C", "2i", 0.2053, 0.8661, 0.7719], ["C", "2i", 0.2307, 0.6196, 0.0976], ["C", "2i", 0.2531, 0.449, 0.14], ["C", "2i", 0.3078, 0.9157, 0.15], ["C", "2i", 0.3579, 0.4615, 0.2847], ["C", "2i", 0.3851, 0.7564, 0.1278], ["C", "2i", 0.4758, 0.4261, 0.7135], ["C", "2i", 0.4921, 0.7507, 0.2715], ["H", "2i", 0.0454, 0.3078, 0.5129], ["H", "2i", 0.143, 0.3878, 0.1472], ["H", "2i", 0.1499, 0.0617, 0.9125], ["H", "2i", 0.1997, 0.6015, 0.9913], ["H", "2i", 0.21, 0.6722, 0.6098], ["H", "2i", 0.2953, 0.5057, 0.3651], ["H", "2i", 0.3066, 0.386, 0.0624], ["H", "2i", 0.3086, 0.8588, 0.8199], ["H", "2i", 0.3797, 0.3508, 0.2994], ["H", "2i", 0.4009, 0.1788, 0.7269], ["H", "2i", 0.409, 0.4244, 0.622], ["H", "2i", 0.413, 0.4695, 0.7942], ["H", "2i", 0.4344, 0.7953, 0.3551], ["H", "2i", 0.4545, 0.7521, 0.0435], ["O", "2i", 0.0396, 0.3612, 0.7936], ["O", "2i", 0.371, 0.0567, 0.1421], ["N", "2i", 0.1435, 0.8762, 0.1903], ["F", "2i", 0.2439, 0.0941, 0.4446]]}}, "values": {"formation_energy_eV_per_atom": -0.254, "energy_above_hull_meV_per_atom": 187, "cohesive_energy_eV_per_atom": 5.0, "band_gap_eV": 4.23, "gap_is_direct": false, "least_direct_gap_eV": 4.29, "density_g_per_cm3": 1.48, "volume_Å3_per_atom": 8.66, "magnetic_order": "none", "covalent_groups_of_non_metals_per_formula_unit": {"C14H14FNO2": 1}, "dimensions_of_bonding": 0, "is_polar": false, "nearest_neighbours_Å": {"C–H": 1.08, "C–O": 1.21, "C–F": 1.34, "C–C": 1.38, "C–N": 1.4}, "neighbours": {"C1, C5, C6 and C7": "1 H at 1.08 Å and 2 C at 1.38 to 1.39 Å (C–C–C 118 to 121°)", "C2": "2 C at 1.39 Å and 1 N at 1.41 Å", "C3 and C10": "1 O at 1.21 Å, 1 N at 1.40 Å and 1 C at 1.50 to 1.51 Å", "C4": "1 F at 1.34 Å and 2 C at 1.38 and 1.39 Å", "C8 and C12": "1 H at 1.09 to 1.10 Å and 3 C at 1.50 to 1.55 Å", "C9, C11, C13 and C14": "2 H at 1.09 to 1.10 Å (107° apart) and 2 C at 1.52 to 1.55 Å (C–C–C 110 to 113°)", "H1, H2, H3, H4, H5, H6, H7, H8, H9, H10, H11, H12, H13 and H14": "1 C at 1.08 to 1.10 Å", "O1 and O2": "1 C at 1.21 Å", "N": "3 C (2 at 1.40 and 1 at 1.41 Å)", "F": "1 C at 1.34 Å"}, "lowest_mixture_of_other_formulas": [{"formula": "C", "share_of_atoms": 0.391}, {"formula": "CH4", "space_group": "I-43m", "share_of_atoms": 0.234, "formation_energy_eV_per_atom": -0.258, "structure_is_from": "the Materials Project"}, {"formula": "H2O", "space_group": "R-3", "share_of_atoms": 0.188, "formation_energy_eV_per_atom": -1.067, "structure_is_from": "the Materials Project"}, {"formula": "NH4F", "space_group": "P-43m", "share_of_atoms": 0.188, "formation_energy_eV_per_atom": -0.962, "structure_is_from": "our own calculations"}], "energy_above_that_mixture_meV_per_atom": 187}, "measured": ["Measured at 200 K: a = 8.032 Å, b = 8.170 Å, c = 9.209 Å, α = 98.59°, β = 93.32° and γ = 97.26° (Smith and Wermuth, Acta Crystallographica C, 2012; COD 2018528). The relaxed volume is 6.2% smaller. In the measured cell, the relaxed fractional coordinates put every atom but H within 0.19 Å of its measured place, and every H within 0.32 Å. A measured place of H is often rough, above all where it was found with X-rays, which hardly see H and put it too near the atom that it is bonded to."], "notes_on_the_results": {"notes": ["DFT reaches this structure both by itself and after a learned potential has taken the relaxation's first steps. No distortion of lower symmetry was looked for, except any that an order of spins or orbitals brings, so the crystal may be unstable against one.", "Its volume ends 6% smaller than in the measured structure from which it began. The calculation leaves out thermal and zero-point expansion.", "The strongest bonds, judged by their lengths, form separate C₁₄H₁₄O₂NF groups, and the shortest contact between those is H–H at 2.22 Å. Between atoms other than H it is C–F at 3.22 Å.", "The NH₄F in the mixture lies 11 meV per atom below a measured form, which is in space group P6_3mc (COD 2107259).", "No moments survive from a start with parallel spins.", "The band gap is indirect, from Γ to the zone-boundary point k = (0, 0, 0.5). The least direct gap lies at a point near k = (0, 0.13, −0.42). Here k is in the reciprocal axes of the conventional cell."]}, "run_times": {"relaxation_and_ground_state": ["The learned potential PET-MAD, first guess at the structure, which DFT may not use (64 atoms): 42 s on 4 vCPUs (AMD EPYC).", "r²SCAN+rVV10 single point, 2 runs (64 atoms, 18 k-points, spin-polarised): 12 to 14 s each on 16 vCPUs (AMD EPYC).", "r²SCAN+rVV10 relaxation, 5 runs (64 atoms): from 12 s (3×3×3 k-mesh, 2 steps) to 31 s (18 k-points, 15 steps) on 16 vCPUs (AMD EPYC), summing to 99 s.", "r²SCAN+rVV10 single point with band energies, 3 runs (64 atoms, 3×3×3 k-mesh): from 11 s (bands at 15 k-points) to 37 s (bands at 106 k-points) on 16 vCPUs (AMD EPYC), summing to 63 s.", "Together these used 53 vCPU-minutes."]}}